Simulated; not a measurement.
{"formula": "C10H8F2O2", "space_group": "P-1", "property": "spin–orbit splittings at the band edges", "method": {"name": "r²SCAN with spin–orbit coupling", "program": "dft", "known_error": "In our tests on 11 semiconductors with no atom heavier than tellurium, r²SCAN's split-off energies were typically 5% under the measured ones (in Carrier and Wei, arXiv:cond-mat/0403409), while its gaps are usually too narrow, and its spin splittings have had only one test against measurement (Sakano et al., arXiv:1205.3005)."}, "notes": ["The bands, and so the gap, were made self-consistent with spin–orbit coupling, with no atom moved.", "The crystal has an inversion, which with time reversal keeps every level twofold, so no band's spins are split.", "Coordinates of k are in the reciprocal axes of the conventional cell.", "The remaining notes are on the crystal's structure and ground state.", "In a crystal of molecules, the gap in r²SCAN+rVV10 was typically 35 to 45% narrower than by G₀W₀ in our tests."], "values": {"r²SCAN_gap_without_the_coupling_eV": 4.87, "r²SCAN_gap_with_the_coupling_eV": 4.87, "valence_top_at": "near k = (0.46, 0.04, 0.08)", "conduction_bottom_at": "near k = (0.17, 0.08, −0.42)", "valence_spin_splitting_meV": 0, "valence_spin_splitting_coefficient_α_eV_Å": 0, "conduction_spin_splitting_meV": 0, "conduction_spin_splitting_coefficient_α_eV_Å": 0}, "structure": {"cell": {"a": 5.961, "b": 6.273, "c": 10.493, "alpha": 93.58, "beta": 101.73, "gamma": 92.96}, "sites": [["C", "2i", 0.0369, 0.4262, 0.287], ["C", "2i", 0.0241, 0.2336, 0.1802], ["C", "2i", 0.0595, 0.9227, 0.7254], ["C", "2i", 0.0427, 0.7325, 0.621], ["C", "2i", 0.0862, 0.7522, 0.9577], ["C", "2i", 0.2131, 0.2236, 0.4352], ["C", "2i", 0.1975, 0.0334, 0.3308], ["C", "2i", 0.2939, 0.3826, 0.3429], ["C", "2i", 0.2791, 0.1918, 0.2368], ["C", "2i", 0.4372, 0.6902, 0.0961], ["H", "2i", 0.0282, 0.4183, 0.7335], ["H", "2i", 0.2003, 0.0435, 0.7544], ["H", "2i", 0.2594, 0.8766, 0.3504], ["H", "2i", 0.4331, 0.5054, 0.3706], ["H", "2i", 0.4078, 0.1635, 0.1786], ["H", "2i", 0.3812, 0.53, 0.1165], ["H", "2i", 0.3832, 0.3032, 0.9109], ["H", "2i", 0.4072, 0.8061, 0.1713], ["O", "2i", 0.0111, 0.2522, 0.9512], ["O", "2i", 0.3132, 0.7384, 0.9697], ["F", "2i", 0.2034, 0.6933, 0.5482], ["F", "2i", 0.3073, 0.2146, 0.5645]], "relaxed_in": "r²SCAN+rVV10", "starting_structure": "a measured one from the Crystallography Open Database"}, "ground_state": {"method": "r²SCAN+rVV10", "program": "dft", "energy_above_hull_meV_per_atom": 505, "magnetic_order": "none"}, "notes_on_the_results": {"notes": ["Without the coupling, neither edge is a threefold level that lies clear of the other bands, so no split-off energy is given.", "The remaining notes are on the crystal's structure and ground state.", "Its volume ends 7% smaller than in the measured structure from which it began. The calculation leaves out thermal and zero-point expansion."]}, "run_times": {"this_property": ["r²SCAN single point, 2 runs (44 atoms): 5 s (30 k-points) and 14 s (108 k-points) on 16 vCPUs (AMD EPYC).", "r²SCAN single point with band energies, 3 runs (44 atoms, 30 k-points): from 8 s (bands at 15 k-points) to 18 s (bands at 109 k-points) on 16 vCPUs (AMD EPYC), summing to 39 s.", "r²SCAN+SOC single point with band energies (44 atoms, 30 k-points, with a search for the band edges over many further k-points): 25 s on 16 vCPUs (AMD EPYC).", "Together these used 22 vCPU-minutes."]}}